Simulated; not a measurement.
{"formula": "Zr3Ir2CuZn2Al", "space_group": "Amm2", "property": "plasma frequency and Fermi velocity", "method": {"name": "r²SCAN", "program": "The DFT code and BoltzTraP2 26.3.1", "known_error": "In our tests on 28 metals, its plasma frequencies missed the measured ones by 13% in the median and were mostly too high, most of all in the magnets Fe and FeSn, at 1.7 and 2.6 times the measured."}, "notes": ["BoltzTraP2 interpolated the bands from 600 irreducible k-points. The sums over the Fermi surface are at 300 K, without spin–orbit coupling. The plasma frequency is Drude's, unscreened. All electrons are taken to have one mean free path λ, which isn't calculated. Correlations that make electrons heavier are left out."], "values": {"plasma_frequency_eV": 3.53, "rms_fermi_velocity_1e5_m_per_s": 3.7, "resistivity_times_mean_free_path_1e-16_ohm_m2": 16.8, "lowest_plasma_frequency_eV": 2.14, "highest_plasma_frequency_eV": 5.25, "resistivity_times_mean_free_path_along_best_axis_1e-16_ohm_m2": 8.16, "resistivity_times_mean_free_path_along_worst_axis_1e-16_ohm_m2": 37.9}, "structure": {"cell": {"a": 3.371, "b": 12.495, "c": 7.178}, "sites": [["Zr", "2a", 0, 0, 0], ["Zr", "4d", 0, 0.2055, 0.4], ["Ir", "4e", 0.5, 0.1635, 0.1047], ["Cu", "2a", 0, 0, 0.5996], ["Zn", "4e", 0.5, 0.1286, 0.7267], ["Al", "2b", 0.5, 0, 0.3477]], "relaxed_in": "r²SCAN", "starting_structure": "a calculated one from the Open Quantum Materials Database"}, "ground_state": {"method": "r²SCAN", "program": "dft", "energy_above_hull_meV_per_atom": 17, "magnetic_order": "none"}, "notes_on_the_results": {"notes": ["The plasma frequency is 5.25 eV along a, 2.28 along b and 2.14 along c, with a root mean square of 3.53. On their own k-mesh, these sums have 0.59 states per eV and atom at the Fermi level.", "The resistivity times λ is 8.16 × 10⁻¹⁶ Ω m² along a, 34.2 along b and 37.9 along c, with a harmonic mean of 16.8."]}, "run_times": {"this_property": ["r²SCAN single point with band energies (9 atoms, 288 k-points, bands at 100 k-points): 32 s on 4 vCPUs (AMD EPYC).", "r²SCAN single point with band energies, 4 runs (9 atoms, 288 k-points): from 18 s (bands at 240 k-points) to 26 s (bands at 600 k-points) on 16 vCPUs (AMD EPYC), summing to 87 s.", "BoltzTraP2, band interpolation and Boltzmann transport, 3 runs (9 atoms, 6 bands): from 5 s (100 irreducible k-points) to 5 s (600 irreducible k-points) on 4 vCPUs (AMD EPYC), summing to 15 s.", "Together these used 26 vCPU-minutes."]}}